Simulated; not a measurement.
{"formula": "Hg2C2S3I4", "space_group": "P2_1/c", "property": "band gap", "method": {"name": "HSE06, without phonons or spin–orbit coupling, but for the values that name the coupling", "program": "dft", "known_error": "In our tests on 150 semiconductors to which it gave 1 to 4 eV, HSE06 missed the measured gap by 0.3 eV on average, and was up to about 1 eV too narrow in ionic ones."}, "notes": ["The change that spin–orbit coupling makes to the gap is from HSE06 made self-consistent with it.", "HSE06's band edges weren't searched for again with the coupling, so its gap with that may really be narrower.", "In our tests on 16 gaps under 4 eV, HSE06 with the coupling was 0.2 eV narrower than measured on average, and it can be 1 eV narrower in an ionic crystal."], "caution": "The crystal's structure or ground state is in some doubt; see the notes after the results.", "structure": {"cell": {"a": 8.593, "b": 11.234, "c": 13.418, "beta": 91.59}, "sites": [["Hg", "4e", 0.0124, 0.2268, 0.3354], ["Hg", "4e", 0.2687, 0.0308, 0.014], ["C", "4e", 0.2555, 0.5052, 0.0914], ["C", "4e", 0.4752, 0.5472, 0.9717], ["S", "4e", 0.0895, 0.5022, 0.1533], ["S", "4e", 0.2942, 0.6036, 0.9966], ["S", "4e", 0.4012, 0.0965, 0.6182], ["I", "4e", 0.0404, 0.1754, 0.0758], ["I", "4e", 0.2463, 0.6402, 0.701], ["I", "4e", 0.3242, 0.2247, 0.3419], ["I", "4e", 0.4202, 0.6037, 0.3798]], "relaxed_in": "r²SCAN+rVV10", "starting_structure": "a measured one from the Crystallography Open Database"}, "values": {"band_gap_eV": 2.54, "gap_type": "direct", "valence_top_at": "Γ", "conduction_bottom_at": "Γ", "least_direct_gap_eV": 2.54, "band_gap_with_spin_orbit_eV": 2.36, "least_direct_gap_with_spin_orbit_eV": 2.36}, "ground_state": {"method": "r²SCAN+rVV10", "program": "dft", "energy_above_hull_meV_per_atom": 137, "band_gap_eV": 1.95, "band_gap_with_spin_orbit_eV": 1.79, "magnetic_order": "none"}, "notes_on_the_results": {"notes": ["The remaining notes are on the crystal's structure and ground state.", "The ground state's band edges weren't searched for again with spin–orbit coupling, so its gap with that may be too wide."]}, "run_times": {"this_property": ["HSE06 single point with band energies (44 atoms, 4 k-points, bands at 7 k-points): 1.8 min on 32 vCPUs (Intel Xeon).", "HSE06 single point (44 atoms, 4 k-points): 92 s on 32 vCPUs (Intel Xeon).", "HSE06+SOC single point (44 atoms, 4 k-points): 6.5 min on 32 vCPUs (Intel Xeon).", "Together these used 5.3 vCPU-hours."]}}